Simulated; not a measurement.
{"material": "amorphous Ta₃₆Zr₂₈Y₂₀Sc₁₆ oxide", "nominal_atomic_percent": {"O": 66.67, "Sc": 5.33, "Ta": 12.0, "Y": 6.67, "Zr": 9.33}, "how_its_cells_were_made": "The learned potential PET-MAD-S 1.6 cooled 6 melts of about 100 atoms (starting temperature 4200 to 4500 K) at 92 to 99 K/ps, with its pressure corrected to DFT's, to 45% of their starting temperature, and then to 300 K in a few ps. VASP, in r²SCAN+rVV10 without spin, then relaxed each glass's atoms and volume at 0 K. Springs kept the hot anions from pairing. So fast a quench leaves more disorder than a real glass has, and the composition may really crystallise or unmix.", "cell": "Number 2 of 6. One cell's values scatter about the glass's.", "atoms_in_the_cell": {"O": 66, "Sc": 6, "Ta": 12, "Y": 6, "Zr": 9}, "structure": {"method": "A learned potential's quench, last relaxed in r²SCAN+rVV10 by our DFT code.", "cubic_cell_side_angstrom": 10.771, "positions_angstrom": {"O": [[3.97, 5.99, 2.1], [7.21, 4.89, 7.44], [9.76, 10.27, 0.12], [1.26, 0.3, 1.28], [2.09, 2.2, 10.55], [3.1, 3.64, 8.28], [2.79, 0.21, 3.48], [2.98, 8.21, 0.69], [8.13, 5.72, 5.01], [2.24, 6.14, 7.06], [9.71, 3.11, 3.84], [6.83, 6.49, 1.68], [1.3, 7.69, 9.34], [8.06, 5.78, 9.84], [6.63, 1.21, 1.41], [10.37, 6.52, 0.13], [0.55, 4.49, 9.21], [2.92, 5.76, 10.27], [5.05, 1.82, 7.1], [5.69, 5.65, 4.04], [5.91, 6.88, 6.28], [7.75, 3.11, 10.72], [1.26, 4.86, 1.1], [3.83, 3.4, 1.25], [6.3, 0.47, 4.0], [1.33, 3.59, 5.89], [0.42, 9.83, 3.37], [8.17, 0.19, 7.02], [0.3, 5.36, 3.95], [9.17, 7.31, 2.6], [7.4, 0.14, 9.63], [9.24, 0.85, 2.19], [0.71, 8.36, 1.39], [9.47, 7.85, 8.2], [9.63, 2.77, 6.92], [4.76, 4.36, 6.48], [2.43, 10.39, 9.6], [1.08, 2.58, 2.62], [3.82, 10.56, 1.22], [8.4, 8.31, 0.39], [4.19, 7.85, 9.03], [10.0, 2.09, 10.03], [10.16, 10.43, 8.46], [9.19, 4.69, 1.67], [9.92, 5.67, 7.02], [7.26, 2.46, 8.19], [3.02, 0.23, 6.3], [8.06, 8.39, 5.49], [3.74, 2.69, 3.65], [5.58, 8.81, 0.3], [0.99, 1.46, 8.06], [3.65, 8.44, 5.87], [3.27, 5.22, 4.55], [4.9, 10.32, 8.63], [0.75, 8.53, 6.24], [5.96, 10.24, 6.33], [8.88, 0.74, 4.76], [5.64, 8.32, 3.58], [5.47, 4.62, 10.02], [7.92, 9.42, 3.19], [6.12, 3.72, 2.4], [6.68, 3.09, 5.06], [0.52, 0.54, 5.54], [5.1, 1.94, 9.59], [2.62, 8.37, 3.53], [7.0, 8.38, 8.25]], "Sc": [[4.14, 7.22, 4.31], [10.65, 1.12, 3.61], [5.49, 3.63, 8.28], [10.19, 4.31, 5.56], [8.02, 6.92, 7.13], [8.47, 1.25, 0.3]], "Ta": [[0.04, 4.28, 2.54], [4.43, 4.41, 2.98], [6.51, 0.77, 8.02], [2.8, 4.6, 6.33], [10.23, 0.99, 7.01], [6.51, 4.83, 5.65], [7.58, 10.2, 5.14], [8.53, 6.33, 0.75], [2.1, 4.05, 9.96], [4.03, 9.41, 10.11], [1.4, 6.89, 0.21], [2.18, 9.51, 2.08]], "Y": [[3.2, 1.25, 8.26], [4.52, 1.18, 5.08], [5.94, 9.98, 2.09], [8.98, 3.88, 8.93], [7.66, 2.22, 3.28], [5.01, 6.54, 0.21]], "Zr": [[2.75, 1.75, 1.91], [1.97, 9.65, 5.21], [8.6, 9.21, 9.34], [5.85, 2.94, 0.43], [5.15, 8.44, 7.27], [9.65, 9.28, 1.99], [0.55, 0.6, 10.01], [7.44, 7.23, 3.65], [0.48, 7.14, 7.57]]}}, "density": {"method": "The volume that VASP's r²SCAN+rVV10 gave after the learned potential's quench.", "known_error": "It was 4% from the measured density (root mean square) in 45 oxide glasses and dense films.", "g_per_cm3": 6.45}, "thermal_conductivity": {"method": "Calculated by the harmonic theory of Allen and Feldman, in r²SCAN+rVV10 without spin, by our plane-wave PAW DFT code. That relaxed the cell's atoms again at its volume, to 0.003 eV/Å, and found its force constants by perturbation theory, at 500 eV and Γ. They were interpolated to 4×4×4 wavevectors, with the long-ranged forces of the Born charges. A mode's diffusivity sums its couplings to the others by the heat flux, and we gave that sum's delta function a Gaussian's standard deviation of 1.1 meV, which is four spacings of the lower half of the modes. The modes have Bose–Einstein statistics, and the structure is frozen at every temperature. Anharmonicity, the long free paths of sound waves, any electrons' heat and a film's interfaces are left out.", "known_error": "It usually reads low, and it failed its check on films. For about 55 bulk oxide glasses at room temperature, it gave a median 0.8 of the measured value, and 0.65 to 1.1 for eight in ten. About a quarter of those were measured as diffusivities, which we multiplied by our own heat capacities. For 19 oxide and nitride films the median was 0.8 too, but that range was 0.5 to 1.6, and it predicted the changes between one laboratory's films no better than assuming none. In–Zn and In–Ga–Zn oxides read 0.45 to 0.75, and no oxide of Hf or Zr could be checked. Other temperatures are nearly unchecked, and the cold values can be much lower still, as Si₃N₄'s was at 100 K.", "at_300_k_w_per_m_k": 0.89, "along_x_y_and_z_at_300_k_w_per_m_k": [0.91, 0.844, 0.917], "by_temperature_w_per_m_k": {"100 K": 0.435, "150 K": 0.611, "200 K": 0.737, "250 K": 0.827, "300 K": 0.89, "400 K": 0.969, "500 K": 1.01, "600 K": 1.04}}, "dielectric_response": {"method": "Perturbation theory in r²SCAN+rVV10 by our DFT code, on a shifted 2×2×2 mesh, with the ions' part from the harmonic modes at Γ. One soft mode can dominate that part in a cell.", "known_error": "These weren't themselves checked against measurements. In 356 oxide cells both constants were a median 2% above those of a method in VASP, whose static constant erred by about 25% against measured oxides. That one was 1.6 to 1.8 times too high for five of nine films with much La or Zr, and only 0.4 to 0.6 of the four highest measured constants, those of Nb₂O₅, SrTa₂O₆, LaLuO₃ and a bismuth borate.", "electronic_dielectric_constant": 4.43, "static_dielectric_constant": 20.1, "mean_born_charges_e": {"O": -2.46, "Sc": 3.86, "Ta": 5.66, "Y": 4.1, "Zr": 5.16}}, "run_times": ["r²SCAN+rVV10 relaxation, perturbation theory with a field and Allen–Feldman sums in our DFT code (99 atoms): 560 s on 16 vCPUs (AMD EPYC)."]}